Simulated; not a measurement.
{"formula": "Nb3Zn3C", "space_group": "Fd-3m", "property": "optical response and colour of a metal", "method": {"name": "r²SCAN", "program": "dft", "known_error": "In our tests on 21 metals, its reflectance near 633 nm missed the measured one by 4 percentage points in the median, but by 19 to 28 in copper, TiN and AuAl₂, and in an earlier test by 38 in VN."}, "notes": ["The spectrum is that of independent particles, without local fields or spin–orbit coupling. The free electrons' damping isn't calculated, but taken as 0.1 eV. The transitions between bands are smeared by 0.1 eV, and their lifetimes, which would smooth peaks and dips, are left out.", "A reflectance is a flat surface's at normal incidence, and the colour is that of its mirror reflection in daylight. They and ε are means over polarisations. The film is free-standing and has that mean ε, and the sunlight is AM1.5G. The sphere is far smaller than the wavelength, and a value for a range is a mean over photon energy.", "The lowest plasmon is taken as the first energy at which ε₁ rises through zero with an ε₂ under 2, or under 5 if that zero is sharp. The strongest peak of energy loss can lie far higher. Over 8 eV ε₁ often grazes zero, so the plasmon can be many eV wide, and another zero could have counted. Its energy hasn't been tested against measurement."], "structure": {"origin_choice": 2, "cell": {"a": 11.72}, "sites": [["Nb", "48f", 0.4445, 0.125, 0.125], ["Zn", "16c", 0, 0, 0], ["Zn", "32e", 0.2067, 0.2067, 0.2067], ["C", "16d", 0.5, 0.5, 0.5]], "relaxed_in": "r²SCAN", "starting_structure": "a calculated one from the Alexandria database"}, "values": {"unscreened_plasma_energy_of_free_electrons_eV": 1.72, "lowest_plasmon_eV": 16.9, "interband_onset_eV": null, "reflectance_percent": {"450 nm": 46, "550 nm": 52, "633 nm": 53, "650 nm": 53}, "permittivity_at_633_nm": {"ε1": 4.7, "ε2": 22}, "interband_ε2": {"0.5 eV": 79, "0.75 eV": 49, "1 eV": 44, "1.25 eV": 27, "1.5 eV": 26, "2 eV": 23, "3 eV": 16, "5 eV": 9.4}, "colour_CIELAB": {"L*": 77, "a*": -1, "b*": 5, "C*": 5}, "sunlight_absorbed_by_an_opaque_piece_percent": 45, "daylight_through_a_10_nm_film_percent": 22, "absorption_of_a_small_sphere_in_water_um2_per_um3": {"400 to 700 nm": 13, "700 to 1350 nm": 4.8}, "mean_interband_ε2_from_800_to_2500_nm": 42}, "ground_state": {"method": "r²SCAN", "program": "dft", "energy_above_hull_meV_per_atom": 0, "magnetic_order": "none"}, "notes_on_the_results": {"notes": ["The mean ε₁ first rises through zero at 0.29 eV, but with an ε₂ of 123 that is too damped to count as a plasmon. The lowest zero that is sharp, or has little loss, is the plasmon at 16.90 eV.", "Up to 8 eV, the mean ε₂ of the transitions between bands has a local peak of 13 at 6.0 eV. It is already over 1 at 0.3 eV, the lowest energy that is looked at, so no onset is given. A clear window, in which it stays under 1 just above the plasmon, is looked for only where the plasmon lies under 5 eV.", "The absorption of a small sphere of it in water has no strong, clear peak between 0.5 and 5 eV, but rises to 54 μm² per μm³ by 5 eV. The sphere's plasmon needs ε₁ near −3.5 and a small ε₂."]}, "run_times": {"this_property": ["r²SCAN single point with independent-particle optics (28 atoms, 6×6×6 k-mesh, 342 bands, k·p interpolation between the k-points): 5.3 min on 4 vCPUs (Intel Xeon)."]}}